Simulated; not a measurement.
{"formula": "Fe3Si", "space_group": "Fm-3m", "property": "relaxed structure and ground state", "method": {"name": "optB86b-vdW", "program": "VASP 6.6.1", "in_general": "The crystal is relaxed with density functional theory in VASP, a plane-wave PAW code, using optB86b-vdW, a nonlocal van der Waals functional, with spin. DFT starts from a learned potential's guess (PET-MAD or PET-OMat) where that lies near the starting structure, and from the starting structure too where the guess goes far. A few collinear magnetic orders are tried wherever a moment survives, and the relaxation keeps the starting symmetry unless such an order lowers it. All this is at 0 K, for perfectly ordered crystals, without zero-point energy, spin–orbit coupling or a Hubbard U. VASP gives the energies, forces and stresses, and our own optimiser moves the atoms and the cell, with the stress corrected for the finite cutoff.", "caveats": ["This functional's exchange is a GGA's, which makes a magnetic insulator's gap far too narrow, or closes it. In our test rev-vdW-DF2 gave NiCl₂ 1.0 eV, where HSE06 gave 4.2."]}, "notes": ["This functional's exchange is a GGA's, which makes a magnetic insulator's gap far too narrow, or closes it. In our test rev-vdW-DF2 gave NiCl₂ 1.0 eV, where HSE06 gave 4.2."], "structure": {"cell": {"a": 5.568}, "sites": [["Fe", "4a", 0, 0, 0], ["Fe", "8c", 0.25, 0.25, 0.25], ["Si", "4b", 0.5, 0.5, 0.5]], "relaxed_in": "optB86b-vdW", "starting_structure": "a measured one from the Crystallography Open Database", "before_relaxation": {"space_group": "Fm-3m", "cell": {"a": 5.662}, "sites": [["Fe", "4a", 0, 0, 0], ["Fe", "8c", 0.25, 0.25, 0.25], ["Si", "4b", 0.5, 0.5, 0.5]]}}, "values": {"volume_Å3_per_atom": 10.79, "density_g_per_cm3": 7.53, "band_gap_eV": 0.0, "magnetic_order": "ferromagnetic", "net_spin_moment_μB_per_formula_unit": 4.95, "largest_atomic_spin_moment_μB": 2.52}, "measured": ["Measured at an unlisted temperature: a = 5.662 Å (Buschow et al., Journal of Magnetism and Magnetic Materials, 1983; COD 9015475). The relaxed volume is 4.9% smaller."], "notes_on_the_results": {"notes": ["Relaxed Fe₃Si: space group Fm-3m, 4 atoms in the primitive cell, 10.79 Å³ per atom, 7.53 g/cm³", "Neighbours: Fe1 has 8 Fe at 2.41 Å and 6 Si at 2.78 Å. Fe2 has 4 Si at 2.41 Å and 10 Fe (4 at 2.41 and 6 at 2.78 Å). Si has 14 Fe (8 at 2.41 and 6 at 2.78 Å). The shortest Si–Si distance is 3.94 Å.", "Elemental Fe couldn't be calculated in optB86b-vdW, so there is no formation energy.", "Magnetism: ferromagnetic, with a net moment of 4.95 μB per formula unit (μ₀M = 1.337 T). The moments within atomic spheres, whose radii are about 0.4 of each atom's shortest bond and so grow with it, are Fe1 2.52, Fe2 1.28, Si −0.06 μB.", "This is the lowest state found from 14 collinear starts. On the structure relaxed from parallel spins, rougher runs with fewer k-points give the states these energies in meV per Fe, by the share of pairs that are opposed: parallel, 0; 1/4 of Fe1–Fe2 at 2.41 Å, half of Fe2–Fe2 at 2.78 Å and half of Fe1–Fe1 at 3.94 Å, +51; 1/4 of Fe1–Fe2 at 2.41 Å, 1/3 of Fe2–Fe2 at 2.78 Å and half of Fe1–Fe1 at 3.94 Å, +61. With each relaxed and with the full k-points, the best other state lies 49 meV per Fe higher. The list leaves out further states, from +106 up.", "Band gap (optB86b-vdW): none, so it is a metal. The density of states at the Fermi level, averaged over about 0.1 eV, is 0.70 per eV per atom. Its spin polarisation is 16%, in favour of the minority spin."]}, "run_times": {"this_calculation": ["VASP, optB86b-vdW single point, 16 runs: from 22 s (4 atoms, 8×8×8 k-mesh, light settings) to 9.2 min (4 atoms, 8×8×8 k-mesh, spin-polarised, light settings) on 16 vCPUs, summing to 29 min.", "VASP, optB86b-vdW single point (16 atoms, 128 k-points, spin-polarised, light settings): 4.2 min on 32 vCPUs (Intel Xeon).", "The learned potential PET-OMat, finite-difference Hessian to precondition DFT's relaxation, 3 runs: from 8 s (8 atoms) to 9 s (4 atoms) on 4 vCPUs (AMD EPYC), summing to 26 s.", "VASP, optB86b-vdW relaxation, 4 runs (spin-polarised): from 51 s (4 atoms, 432 k-points, 3 steps) to 6.8 min (8 atoms, 256 k-points, 4 steps) on 16 vCPUs, summing to 15 min.", "VASP, optB86b-vdW single point with band energies (4 atoms, 14×14×14 k-mesh, bands at 108 k-points, spin-polarised): 78 s on 16 vCPUs (AMD EPYC).", "Together these used 14 vCPU-hours."]}}